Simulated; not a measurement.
{"formula": "Cu3TiO4", "space_group": "C2/m", "property": "effective masses", "method": {"name": "r²SCAN+U without spin–orbit coupling or phonons, as the bare bands' conductivity masses, averaged over each edge's carriers at 300 K", "program": "The DFT code and BoltzTraP2 26.3.1", "known_error": "We have no test on magnets or on bands as narrow as its electrons' and holes', whose masses depend strongly on the functional and the U, and whose real carriers often hop as small polarons."}, "notes": ["A carrier's mass is the harmonic mean over directions.", "The distance to the next band is the least at one k-point, among the states within 0.1 eV of the edge.", "The moments are held in their order, which a real crystal may have lost at 300 K. Another order, even of nearly the same energy, can halve or double a heavy mass.", "These masses can depend strongly on the U, and with the same U two codes differed by a quarter in one of our tests. Real carriers in such a crystal may hop as small polarons, which are left out.", "The remaining notes are on the crystal's structure and ground state.", "r²SCAN binds monovalent Cu in oxides too weakly against divalent Cu and the metal, by about 0.1 eV for each Cu atom in our test against measurement. So it makes Cu₂O unstable against CuO and Cu, though the real one is stable.", "r²SCAN+U can choose the wrong magnetic order, or give one to a crystal that really has none."], "caution": "Some of these results are doubtful; see the notes after them.", "values": {"electron_mass_mₑ": 8.0, "electron_masses_by_direction_mₑ": {"along b": 5.0, "at 5° from c": 7.2, "at 5° from the normal to the bc plane": 28}, "electron_density_of_states_mass_mₑ": 10, "effective_density_of_conduction_states_at_300_K_per_cm3": 7.9e+20, "distance_to_the_next_conduction_band_of_its_spin_eV": 0.8, "hole_mass_mₑ": 4.8, "hole_masses_by_direction_mₑ": {"along b": 2.1, "at 5° from a": 9.0, "at 5° from the normal to the ab plane": 22}, "hole_density_of_states_mass_mₑ": 12, "effective_density_of_valence_states_at_300_K_per_cm3": 1e+21, "distance_to_the_next_valence_band_of_its_spin_eV": 0.0}, "structure": {"cell": {"a": 11.683, "b": 2.942, "c": 5.779, "beta": 107.01}, "sites": [["Cu", "2a", 0, 0, 0], ["Cu", "4i", 0.2658, 0, 0.7064], ["Ti", "2d", 0, 0.5, 0.5], ["O", "4i", 0.1043, 0, 0.6553], ["O", "4i", 0.4294, 0, 0.7791]], "relaxed_in": "r²SCAN+U (U = 1.4 eV on Ti)", "starting_structure": "a calculated one from the Alexandria database"}, "ground_state": {"method": "r²SCAN+U", "program": "dft", "energy_above_hull_meV_per_atom": 35, "magnetic_order": "antiferromagnetic"}, "notes_on_the_results": {"notes": ["The gap of these bands, 0.82 eV, is well under HSE06's, 2.15, but HSE06 can overstate the gaps of such compounds, so either may be the nearer.", "The magnetic cell is twice as large as the crystal's primitive cell. That folds the bands, so the next band can be the same one, brought from another wavevector.", "A check of the slopes at some points suggests that the interpolation makes the holes about 9% too heavy.", "The remaining notes are on the crystal's structure and ground state.", "The crystal's relaxation began in space group Cm with 8 atoms in the primitive cell, and ended within 0.03 Å of the higher symmetry of space group C2/m.", "The crystal has moments on Cu, which has no U, and in our tests on such compounds the gap in r²SCAN+U was typically a third of HSE06's."]}, "run_times": {"this_property": ["r²SCAN+U single point with band energies, 2 runs (16 atoms, 240 k-points, spin-polarised): 1.9 min (bands at 1 k-point) and 3.1 min (bands at 148 k-points) on 4 vCPUs (Intel Xeon).", "r²SCAN+U single point with band energies, 4 runs (16 atoms, 240 k-points, spin-polarised): from 50 s (bands at 266 k-points) to 2.2 min (bands at 303 k-points) on 16 vCPUs (Intel Xeon), summing to 5.9 min.", "BoltzTraP2, band interpolation and Boltzmann transport (16 atoms, 12 bands, 677 irreducible k-points): 29 s on 4 vCPUs (AMD EPYC).", "Together these used 1.9 vCPU-hours."]}}